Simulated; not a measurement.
{"formula": "CdGeP2", "space_group": "I-42d", "property": "relaxed structure and formation energy", "method": {"name": "r²SCAN", "program": "dft", "known_error": "On compounds other than oxides and halides in our tests, it missed measured formation enthalpies by 0.06 eV per atom and volumes by 1.6% on average. Its competing phases and elements may have used one too. Put on one zero, their energies agreed within 0.13 meV per atom in nine of ten, but about one magnetic run in fifty ended in another state."}, "notes": ["A learned potential took the relaxation's first steps, and DFT finished it. No distortion of lower symmetry was looked for, except any that an order of spins or orbitals brings, so the crystal may be unstable against one.", "The hull is built from a list of measured and predicted phases of these elements, in the same method. Most of those were relaxed by a learned potential and then loosely by DFT, which in a few left the potential's cell as it was.", "The formation energy is relative to hcp Cd, diamond Ge and black P (measured enthalpies usually start from red P or else from white P, which lies higher).", "The gap in r²SCAN is typically 20 to 30% too narrow, by our tests."], "structure": {"cell": {"a": 5.762, "c": 10.826}, "sites": [["Cd", "4a", 0, 0, 0], ["Ge", "4b", 0, 0, 0.5], ["P", "8d", 0.2836, 0.25, 0.125]], "relaxed_in": "r²SCAN", "before_relaxation": {"source": "a measured one from the Crystallography Open Database", "space_group": "I-42d", "cell": {"a": 5.738, "c": 10.765}, "sites": [["Cd", "4a", 0, 0, 0], ["Ge", "4b", 0, 0, 0.5], ["P", "8d", 0.2839, 0.25, 0.125]]}}, "values": {"formation_energy_eV_per_atom": -0.171, "energy_above_hull_meV_per_atom": 0, "cohesive_energy_eV_per_atom": 3.1, "band_gap_eV": 1.25, "gap_is_direct": true, "least_direct_gap_eV": 1.25, "density_g_per_cm3": 4.56, "volume_Å3_per_atom": 22.46, "magnetic_order": "none", "dimensions_of_bonding": 3, "is_polar": false, "nearest_neighbours_Å": {"Ge–P": 2.34, "Cd–P": 2.56}, "neighbours": {"Cd": "4 P at 2.56 Å [CdP₄ tetrahedron, angles 106 to 116°]", "Ge": "4 P at 2.34 Å [GeP₄ tetrahedron]", "P": "2 Ge at 2.34 Å and 2 Cd at 2.56 Å"}, "shortest_distances_of_other_pairs_Å": {"Cd–Cd": 3.95, "Cd–Ge": 3.95, "Ge–Ge": 3.95}, "lowest_mixture_of_other_formulas": [{"formula": "CdP2", "space_group": "P4_12_12", "share_of_atoms": 0.75, "formation_energy_eV_per_atom": -0.203, "structure_is_from": "the Materials Project"}, {"formula": "Ge", "share_of_atoms": 0.25}], "energy_above_that_mixture_meV_per_atom": -18}, "measured": ["Measured at an unlisted temperature: a = 5.738 Å and c = 10.765 Å (Zeitschrift für Kristallographie 155, 319, 1981; COD 8103559). The relaxed volume is 1.4% larger. In the measured cell, the relaxed fractional coordinates put every atom within 0.01 Å of its measured place.", "The measured band gap is 1.7 eV, a direct gap, at room temperature, by electroreflectance, on a single crystal, taken here to be of the form with space group I-42d (Miller, thesis, 1974).", "The measured Debye temperature is 340 K (quoted by Toher et al., arXiv:1407.7789, 2014).", "The measured melting point is 1063 K (quoted by Kildal, Technical Report AFML-TR-72-277, 1972).", "The measured refractive index is 3.19, for light of 5 µm polarised along c, by minimum deviation in a prism, on a single crystal (Kildal, Technical Report AFML-TR-72-277, 1972).", "The measured birefringence is 0.0135, positive, for light of 2.1 µm, by minimum deviation in a prism, on a single crystal (Kildal, Technical Report AFML-TR-72-277, 1972).", "A measured gap includes the effects of vibrations and of spin–orbit coupling, which usually narrow it, and an optical one is lower again by the exciton's binding. Where the gap is indirect, a value that isn't said to be direct or indirect may be the lowest direct gap.", "Measured: band gap 1.72 eV (chalcopyrite).", "Measured: band gap 1.8 eV.", "Measured: band gap 1.8 eV (chalcopyrite, 298 K).", "Measured: band gap 1.72 eV.", "Measured: density 4.48 g/cm³ (chalcopyrite).", "Measured: formation enthalpy -97.2 kJ/mol.", "Measured: formation enthalpy -97.2 kJ/mol, or -0.252 eV/atom.", "Measured: volume 22.15 Å³/atom (diffraction)."], "notes_on_the_results": {"notes": ["Through its 4 P, Cd shares corners with 4 Cd (Cd–P–Cd 101°) and 8 Ge. Through its 4 P, Ge shares corners with 8 Cd and 4 Ge (Ge–P–Ge 116°).", "Learned potentials relaxed some other structures of this formula and put them higher, and DFT didn't calculate them. The nearest is in space group Fm-3m, and is estimated to lie about 770 meV per atom higher.", "The relaxed crystal is itself among the listed phases, one from the Materials Project, and the Materials Project or the COD lists a sample in its space group.", "No moments survive from a start with parallel spins.", "The band gap is direct, at Γ."]}, "run_times": {"relaxation_and_ground_state": ["r²SCAN single point, 2 runs (8 atoms): 6 s (75 k-points, spin-polarised) and 6 s (200 k-points) on 4 vCPUs (AMD EPYC).", "r²SCAN relaxation (8 atoms, 75 k-points, 4 steps): 6 s on 4 vCPUs (AMD EPYC).", "r²SCAN single point with band energies, 2 runs (8 atoms, 75 k-points): 4 s (bands at 3 k-points) and 6 s (bands at 38 k-points) on 4 vCPUs (AMD EPYC).", "Together these used 1.9 vCPU-minutes."]}}